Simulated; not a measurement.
{"formula": "Y4Ni2In5", "space_group": "P2/m", "property": "optical response and colour of a metal", "method": {"name": "r²SCAN", "program": "dft", "known_error": "In our tests on 21 metals, its reflectance near 633 nm missed the measured one by 4 percentage points in the median, but by 19 to 28 in copper, TiN and AuAl₂, and in an earlier test by 38 in VN."}, "notes": ["The spectrum is that of independent particles, without local fields or spin–orbit coupling. The free electrons' damping isn't calculated, but taken as 0.1 eV. The transitions between bands are smeared by 0.1 eV, and their lifetimes, which would smooth peaks and dips, are left out.", "A reflectance is a flat surface's at normal incidence, and the colour is that of its mirror reflection in daylight. They and ε are means over polarisations. The film is free-standing and has that mean ε, and the sunlight is AM1.5G. The sphere is far smaller than the wavelength, and a value for a range is a mean over photon energy. The dip is the lowest clear local minimum from 390 to 750 nm, and its place is only rough.", "The lowest plasmon is taken as the first energy at which ε₁ rises through zero with an ε₂ under 2, or under 5 if that zero is sharp. The strongest peak of energy loss can lie far higher. Over 8 eV ε₁ often grazes zero, so the plasmon can be many eV wide, and another zero could have counted. Its energy hasn't been tested against measurement."], "values": {"unscreened_plasma_energy_of_free_electrons_eV": 3.92, "least_unscreened_plasma_energy_over_polarisations_eV": 2.9, "polarisation_of_plasmon_and_onset": "in the direction in which the crystal conducts best", "lowest_plasmon_eV": 12.79, "interband_onset_eV": null, "reflectance_percent": {"450 nm": 48, "550 nm": 52, "633 nm": 56, "650 nm": 57}, "permittivity_at_633_nm": {"ε1": -3.8, "ε2": 15}, "dip_in_reflectance": {"wavelength_nm": 410, "reflectance_percent": 47}, "interband_ε2": {"0.5 eV": 80, "0.75 eV": 44, "1 eV": 34, "1.25 eV": 27, "1.5 eV": 21, "2 eV": 15, "3 eV": 13, "5 eV": 6.4}, "plasmonic_quality_−ε1/ε2_at_633_nm": 0.25, "colour_CIELAB": {"L*": 77, "a*": 2, "b*": 4, "C*": 5}, "sunlight_absorbed_by_an_opaque_piece_percent": 39, "daylight_through_a_10_nm_film_percent": 30, "width_of_hyperbolic_range_eV": 0.0, "absorption_of_a_small_sphere_in_water_um2_per_um3": {"400 to 700 nm": 19, "700 to 1350 nm": 5.4}, "mean_interband_ε2_from_800_to_2500_nm": 37}, "structure": {"cell": {"a": 7.602, "b": 3.587, "c": 9.447, "beta": 94.28}, "sites": [["Y", "2m", 0.2826, 0, 0.5589], ["Y", "2m", 0.3243, 0, 0.1516], ["Ni", "2n", 0.4326, 0.5, 0.369], ["In", "1b", 0, 0.5, 0], ["In", "2n", 0.0515, 0.5, 0.3251], ["In", "2n", 0.3303, 0.5, 0.8487]], "relaxed_in": "r²SCAN", "starting_structure": "a calculated one from the Alexandria database"}, "ground_state": {"method": "r²SCAN", "program": "dft", "energy_above_hull_meV_per_atom": 55, "magnetic_order": "none"}, "notes_on_the_results": {"notes": ["The free electrons' plasma energy is 3.92 eV (5.3 along b, 3.0 at 38° from c and 2.9 at 33° from a). The plasmon is given for light polarised in the direction in which the crystal conducts best. With the transitions between bands, the lowest plasmon lies at 12.79 eV, where that polarisation's ε₁ rises through zero and ε₂, with the free electrons' part, is 0.39.", "For light polarised in the direction in which the crystal conducts best, the ε₂ of the transitions between bands is already over 1 at 0.3 eV, the lowest energy that is looked at, so no onset is given. A clear window, in which it stays under 1 just above the plasmon, is looked for only where the plasmon lies under 5 eV.", "At 633 nm, depending on the polarisation, the reflectance runs from 54 to 59%, a contrast of 5 points.", "The absorption of a small sphere of it in water has no strong, clear peak between 0.5 and 5 eV, but rises to 84 μm² per μm³ by 5 eV. The sphere's plasmon needs ε₁ near −3.5 and a small ε₂.", "From 3.03 eV to 3.26 eV, ε₁ is negative for one polarisation and positive for another, and that is the widest of several such stretches. But to count as hyperbolic it has to be larger in size than ε₂ in both, and no such range is 0.05 eV wide. Within that stretch it comes nearest at 3.12 eV, where ε is −1.9 + 13i at 24° from c and 0.13 + 14i at 20° from a."]}, "run_times": {"this_property": ["r²SCAN single point with independent-particle optics (11 atoms, 240 k-points, 120-point k-mesh for the optics, 178 bands, k·p interpolation between the k-points): 38 s on 16 vCPUs (AMD EPYC)."]}}